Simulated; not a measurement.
{"formula": "Ra2In2O5", "space_group": "Ima2", "property": "point defect", "of": {"defect": "interstitial In"}, "method": {"name": "HSE06 supercell at one k-point, with the atoms held where r²SCAN left them after a search in PBEsol, and corrected for its size", "program": "VASP 6.6.1, with our DFT code for the band gap and the permittivities, and pydefect 0.10.1 for the correction", "known_error": "This sort of defect wasn't checked systematically, but donors' levels deeper than 0.1 eV were 0.3 eV from measured ones on average, and anion vacancies' 0.5 eV."}, "notes": ["Charges from +3 to +1 were calculated, in a supercell of 72 atoms whose images lie 9.5 Å apart. There, at one mean-value k-point, away from Γ, VASP relaxed eight defect structures with PBEsol, and then, with r²SCAN, the best at each charge that the defect held. A relaxation stops, often at its first step in the second functional, once it is predicted to gain under 4 meV more in the first or 8 meV in the second, and that gain is counted. One that runs out of steps may have up to 50 meV left. The size correction (after Kumagai and Oba) uses a static permittivity of 13.5 to 16.4 by axis.", "VASP then ran HSE06 on three of the defect's structures and on the perfect cell, with the atoms held. Those are the states that were stable in r²SCAN or might become so, and the hybrid hasn't tested any other charge. The valence-band top is the perfect cell's highest level, moved by r²SCAN's step from its k-point to the true top, and the gap of 1.9 eV is HSE06's by our DFT code. These values leave out spin–orbit coupling, which hardly changes the ground state's gap.", "Only its likeliest places were calculated, so a lower one may have been missed. Only the nearest neighbours are listed, so longer bonds may be left out.", "The remaining notes are on the crystal's structure and ground state.", "Nearly all the compounds of Ra from which the hull is built are copies of like elements' compounds, so a missing competing phase is likelier than usual.", "The gap of an oxide of Zn, Cd, In or tetravalent Sn in r²SCAN is often half the real one."], "caution": "Some of these results are doubtful; see the notes after them.", "structure": {"cell": {"a": 16.945, "b": 6.203, "c": 6.092}, "sites": [["Ra", "8c", 0.1112, 0.0101, 0], ["In", "4a", 0, 0, 0.4961], ["In", "4b", 0.25, 0.5599, 0.0163], ["O", "4b", 0.25, 0.6521, 0.3433], ["O", "8c", 0.0064, 0.7459, 0.2497], ["O", "8c", 0.1366, 0.0491, 0.4784]], "relaxed_in": "r²SCAN", "starting_structure": "a guess, made by putting other elements into another crystal's structure, with its cell estimated from like compounds, by learned potentials and a fit to DFT's volumes"}, "values": {"host_band_gap_eV": 1.89, "stable_charges": null, "transition_levels": [{"charges": "+3/+1", "above_valence_band_eV": 1.66, "below_conduction_band_eV": 0.23}, {"charges": "+1/0", "above_valence_band_eV": null, "below_conduction_band_eV": null}]}, "ground_state": {"method": "r²SCAN", "program": "our DFT code", "energy_above_hull_meV_per_atom": 10, "magnetic_order": "none"}, "notes_on_the_results": {"notes": ["The study in r²SCAN has these doubts. No charge more negative than +1 was calculated. The defect may rearrange again to take more carriers, so which of those are stable isn't known. The hybrid ran only on its structures, so a level beside a charge of 0 isn't settled here either.", "As the Fermi level rises through the gap, the defect's charge seems to go from +3 to +1, then 0. (+3/+1) lies 1.66 eV above the valence-band top and 0.23 eV below the conduction-band bottom. It takes more than one electron at once (negative U), and there the charge +2 lies 0.10 eV higher by a hydrogen-like estimate. (+1/0) is shallow: no supercell had that charge, and a hydrogen-like model with a calculated band mass of 0.23 free-electron masses binds it by roughly 0.015 eV. No negative state was found to be stable in the gap.", "Counting from the valence-band top, the study from r²SCAN's energies, in the same gap, has (+3/+1) at 1.51 eV; (+1/0) shallow, about 0.015 eV from the conduction-band bottom by a hydrogen-like model. Not all of that study's levels are settled.", "At a charge of +3, it has 5 O at 2.12 to 2.30 Å, and 3 O atoms have moved 0.7 to 0.9 Å towards it. At a charge of +1, it has 3 O at 2.17 to 2.42 Å.", "No run was made at a charge of 0, so a deeper state there isn't ruled out. No run was made at a negative charge, since the search stops where PBEsol shows no level of the defect's own for more electrons, so such a state isn't ruled out."]}, "run_times": {"this_property": ["Our DFT code, r²SCAN single point (18 atoms, 32 k-points): 44 s on 4 vCPUs (Intel Xeon).", "Our DFT code, HSE06 single point with band energies (18 atoms, 32 k-points, bands at 1 k-point): 2.8 min on 32 vCPUs (Intel Xeon).", "Our DFT code, r²SCAN single point with band energies (18 atoms, 64 k-points, bands at 4 k-points): 84 s on 4 vCPUs (Intel Xeon).", "Our DFT code, r²SCAN DFPT Γ-point phonons, permittivity and Born charges with their ground state (18 atoms, 75 k-points, 192-point k-mesh for the field's response in a reduced basis): 44 min on 16 vCPUs (Intel Xeon).", "pydefect, finite-size charge corrections, 16 runs: 2 to 5 s each on 4 vCPUs, summing to 46 s.", "Its runs, timed or not, include those on the perfect crystal, and the semilocal search for the defect's structures."]}}